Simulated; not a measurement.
{"subject": "Diffusion of P along the coincidence interface of Cu(111) with bcc Ta(110)", "series": ["Solutes and the host's own atoms diffusing along the coincidence interface of Cu(111) with bcc Ta(110), in which the moving element changes", "Diffusion of P along interfaces of Cu (fcc), in which the liner or cap changes"], "method": "Plane-wave PAW r²SCAN, at a cutoff of 450 eV, with no spin–orbit coupling, zero-point energy, tunnelling or entropy. The periodic cell has 138 sites and one defect, 8.8 Å from its images. Its size is fixed, as are the atoms at its second interface, 14.7 Å away through the Cu and 9.3 Å on the other side. The perfect crystal's cell has 108 sites, and meshes that are about as dense. A learned potential proposed the defect's forms and the hops between them, some of several atoms at once, from 4.5 Å into the Cu, where heights are negative, to 1.0 Å beyond the interface. The guest wasn't tried on the sites of the Ta or inside that, where it may lie lower. An optimiser of ours then relaxed on r²SCAN's forces the forms that might be lowest, and the forms and saddles of the lowest routes, aiming at 0.03 eV/Å, on 5 k-points and with a Gaussian smearing of 0.25 eV. Those runs had no spin. It passed by those of the host's hops that the potential, corrected by the case's DFT results, put about 0.3 eV or more under their route's top. For some lesser hop it found only a path that stays under the route's top, and no saddle. Hops in which atoms pass from site to site in a ring round the cell were left out. Each relaxed hop was traced from end to end, in steps that move no atom by more than about 1 Å, so a short one may have no points but its ends and its top. No frequencies were calculated. Each energy is a single point on 31 k-points, with a search for lower electronic states, extrapolated from a smearing of 0.15 eV. There the program solves a few k-points and interpolates to the rest, and the search's trials take a coarser mesh. The other methods are such single points on r²SCAN's deciding structures, on 31 k-points, scaled to their own volume of Cu: PBEsol (360 eV, lengths × 0.9964) and RPBE (360 eV, lengths × 1.0269). Lengths, charges and moments are r²SCAN's. A route is a chain of hops that carries P on without end, at least partly along the named direction, and its migration barrier is its highest point over that defect's lowest form. A guest and its vacancy or extra atom travel together, within about half the cell's width, so routes on which they part are left out. Each activation energy counts from the lowest state in its own cell, so where the interface binds the mover it can have a higher one than the crystal and still carry more. An activation energy adds the cost of forming that defect from the lowest state of P in the same cell, with the host's atoms taken from or given to the perfect crystal.", "known_errors": "In random cases without a gap, a second search, twice as hard and on another potential, changed the easiest direction's value by 0.03 eV on average (2% of the mean value), and by over 0.1 eV in 4 of 32, and the other direction's by 0.02 eV on average (1% of the mean value), and by over 0.1 eV in 3 of 32. In tests, mostly of metals' grain boundaries, a new search in a cell of about twice the area changed the easiest direction's value by 0.15 eV on average (8% of the mean value), and by over 0.1 eV in 7 of 12, and the other direction's by 0.13 eV on average (6% of the mean value), and by over 0.1 eV in 3 of 11. One ordered boundary or interface at 0 K isn't a real one, which is more disordered and has many routes.", "lab_check": "This sort missed its lab check, of activation energies along wires' interfaces. Differences between liners or caps were off by 0.39 eV, or 128% of their measured size. Real liners and caps are often amorphous, and ours are crystals.", "clean_interface": {"method": "r²SCAN", "surface_cells_of_wire_and_partner": [14, 10], "angle_between_their_shortest_lattice_vectors_deg": 10.2, "wire_strain_percent": 0, "partner_principal_strains_percent": [3.1, -2.7], "wire_thickness_A": 14.7, "partner_thickness_A": 9.2, "wire_atoms_in_a_full_layer": 14, "wire_atoms_added_at_the_interface": 0, "wires_outer_layers": [{"atoms": 14, "spacing_from_the_partners_first_layer_A": 2.31}], "pairs_across_the_interface": {"Cu-Ta": {"shortest_A": 2.53, "within_3.62_A": {"pairs_per_nm2": 58.1, "mean_A": 2.99}}}, "work_of_separation_J_m2": 3.49, "work_of_parting_one_layer_within_the_wire_J_m2": 3.08, "found_by": "learned potentials' searches over translations and the number of the wire's atoms, with the lowest forms relaxed in r²SCAN. The orientation and termination were chosen, and the interface was kept sharp."}, "doubts": ["Some of these results are doubtful; see the notes after them."], "in_the_perfect_crystal": [{"defect": "P on a site", "searched": {"PET-MAD": {"starts": 5, "forms": 1}, "r²SCAN": {"forms": 1}}, "forms": [{"form": "A", "P": {"neighbours_A": {"Cu": [2.53, 2.53, 2.53, 2.53, 2.53, 2.53, 2.53, 2.53, 2.53, 2.53, 2.53, 2.53]}, "next_atom_beyond_those_A": 3.6, "Voronoi_volume_A3": 11.4, "from_the_nearest_Cu_site_A": 0.0, "Bader_charge_e": -0.57}, "over_the_lowest_form_eV": {"r²SCAN": 0.0}}], "lowest_form_over_the_lowest_state_of_P_here_eV": {"r²SCAN": 0.0, "PBEsol": 0.0, "RPBE": 0.0}}, {"defect": "P in place of Cu, with one Cu vacancy", "searched": {"PET-MAD": {"starts": 20, "forms": 5, "paths": 9}, "r²SCAN": {"forms": 1, "paths": 2}}, "forms": [{"form": "A", "P": {"neighbours_A": {"Cu": [2.48, 2.48, 2.48, 2.48, 2.5, 2.53, 2.53, 2.53, 2.53, 2.53, 2.54]}, "next_atom_beyond_those_A": 3.59, "Voronoi_volume_A3": 12.0, "from_the_nearest_Cu_site_A": 0.01, "Bader_charge_e": -0.57}, "emptiest_Cu_site_before_it_was_emptied": {"neighbours_A": {"Cu": [2.53, 2.53, 2.53, 2.53, 2.53, 2.53, 2.53, 2.53, 2.53, 2.53, 2.53, 2.53]}, "next_atom_beyond_those_A": 3.58, "Voronoi_volume_A3": 11.4}, "nearest_atom_to_that_site_now_A": 2.47, "P_to_that_A": 2.52, "over_the_lowest_form_eV": {"r²SCAN": 0.0}}], "lowest_form_over_the_lowest_state_of_P_here_eV": {"r²SCAN": 0.89, "PBEsol": 1.01, "RPBE": 0.78}, "main_hops": [{"hop": 1, "between_forms": ["A", "A"], "atoms_that_move_A": [["P", 2.52]], "P_at_the_top": {"neighbours_A": {"Cu": [2.25, 2.25, 2.26, 2.26]}, "next_atom_beyond_those_A": 2.73, "Voronoi_volume_A3": 14.1, "Bader_charge_e": -0.41}, "top_over_its_two_ends_eV": {"r²SCAN": [0.6, 0.6]}, "top_over_the_lowest_form_eV": {"r²SCAN": 0.6}}, {"hop": 2, "between_forms": ["A", "A"], "atoms_that_move_A": [["Cu", 2.42]], "Cu_at_the_top": {"neighbours_A": {"P": [2.25], "Cu": [2.34, 2.36, 2.37, 2.68, 2.68, 2.79, 2.79]}, "next_atom_beyond_those_A": 3.22, "Voronoi_volume_A3": 14.4, "Bader_charge_e": 0.15}, "top_over_its_two_ends_eV": {"r²SCAN": [0.62, 0.62]}, "top_over_the_lowest_form_eV": {"r²SCAN": 0.62}}], "lowest_route_in_any_direction": {"hops_in_a_repeat": 4, "repeat_A": 2.53, "highest_hop": 2, "migration_barrier_eV": {"r²SCAN": 0.62, "PBEsol": 0.63, "RPBE": 0.51}}}, {"defect": "P as an interstitial, or on a site beside an interstitial Cu atom", "searched": {"PET-MAD": {"starts": 59, "forms": 5, "paths": 168}, "r²SCAN": {"forms": 1, "paths": 1, "further_tops_looked_at": 1}}, "forms": [{"form": "A", "P": {"neighbours_A": {"Cu": [2.06, 2.15, 2.15, 2.15, 2.16, 2.39]}, "next_atom_beyond_those_A": 2.72, "Voronoi_volume_A3": 9.7, "from_the_nearest_Cu_site_A": 1.21, "Bader_charge_e": -0.44}, "host_atoms_well_off_their_sites": 1, "over_the_lowest_form_eV": {"r²SCAN": 0.0}}], "lowest_form_over_the_lowest_state_of_P_here_eV": {"r²SCAN": 2.29, "PBEsol": 2.41, "RPBE": 1.87}, "main_hops": [{"hop": 1, "between_forms": ["A", "A"], "atoms_that_move_A": [["P", 1.71], ["Cu", 1.21]], "P_at_the_top": {"neighbours_A": {"Cu": [2.02, 2.02, 2.27, 2.27, 2.28, 2.28]}, "next_atom_beyond_those_A": 2.79, "Voronoi_volume_A3": 9.8, "Bader_charge_e": -0.4}, "top_over_its_two_ends_eV": {"r²SCAN": [0.63, 0.63]}, "top_over_the_lowest_form_eV": {"r²SCAN": 0.63}}], "lowest_route_in_any_direction": {"hops_in_a_repeat": 2, "repeat_A": 2.53, "highest_hop": 1, "migration_barrier_eV": {"r²SCAN": 0.63, "PBEsol": 0.64, "RPBE": 0.55}}}], "at_the_interface": [{"defect": "P on a site", "searched": {"PET-MAD": {"starts": 44, "forms": 28}, "r²SCAN": {"forms": 8}}, "forms": [{"form": "A", "P": {"height_A": -0.68, "neighbours_A": {"Cu": [2.28, 2.35, 2.4, 2.64, 2.74], "Ta": [2.49, 2.67, 2.7]}, "next_atom_beyond_those_A": 2.96, "Voronoi_volume_A3": 13.1, "from_the_nearest_Cu_site_A": 0.49, "Bader_charge_e": -0.95}, "over_the_lowest_form_eV": {"r²SCAN": 0.0}}, {"form": "B", "P": {"height_A": -0.65, "neighbours_A": {"Cu": [2.27, 2.35, 2.4, 2.63, 2.85], "Ta": [2.48, 2.66, 2.74]}, "next_atom_beyond_those_A": 3.0, "Voronoi_volume_A3": 13.2, "from_the_nearest_Cu_site_A": 0.56, "Bader_charge_e": -0.96}, "over_the_lowest_form_eV": {"r²SCAN": 0.01}}, {"form": "C", "P": {"height_A": -0.83, "neighbours_A": {"Cu": [2.31, 2.36, 2.36, 2.57, 2.63, 2.76, 2.94, 2.95, 2.99], "Ta": [2.59, 2.6, 2.84]}, "next_atom_beyond_those_A": 3.54, "Voronoi_volume_A3": 12.7, "from_the_nearest_Cu_site_A": 0.4, "Bader_charge_e": -0.88}, "over_the_lowest_form_eV": {"r²SCAN": 0.06}}], "lowest_form_over_the_lowest_state_of_P_here_eV": {"r²SCAN": 0.0, "PBEsol": 0.0, "RPBE": 0.45}}, {"defect": "P in place of Cu, with one Cu vacancy", "searched": {"PET-MAD": {"starts": 292, "forms": 217, "paths": 335}, "r²SCAN": {"forms": 51, "paths": 35, "further_tops_looked_at": 18}}, "forms": [{"form": "A", "P": {"height_A": -0.74, "neighbours_A": {"Cu": [2.27, 2.34, 2.48, 2.6, 2.64, 2.77], "Ta": [2.48, 2.67, 2.87]}, "next_atom_beyond_those_A": 2.96, "Voronoi_volume_A3": 13.0, "from_the_nearest_Cu_site_A": 0.41, "Bader_charge_e": -0.96}, "emptiest_Cu_site_before_it_was_emptied": {"height_A": -1.41, "neighbours_A": {"Cu": [2.41, 2.42, 2.43, 2.45, 2.46, 2.49, 2.5, 2.53, 2.62], "Ta": [2.53]}, "next_atom_beyond_those_A": 3.44, "Voronoi_volume_A3": 11.8}, "nearest_atom_to_that_site_now_A": 2.19, "P_to_that_A": 2.81, "over_the_lowest_form_eV": {"r²SCAN": 0.0}}, {"form": "B", "P": {"height_A": -0.84, "neighbours_A": {"Cu": [2.26, 2.31, 2.35, 2.55], "Ta": [2.56, 2.59, 2.64]}, "next_atom_beyond_those_A": 3.09, "Voronoi_volume_A3": 13.7, "from_the_nearest_Cu_site_A": 0.71, "Bader_charge_e": -0.94}, "emptiest_Cu_site_before_it_was_emptied": {"height_A": -1.41, "neighbours_A": {"Cu": [2.41, 2.42, 2.43, 2.45, 2.46, 2.49, 2.5, 2.53, 2.62], "Ta": [2.53]}, "next_atom_beyond_those_A": 3.44, "Voronoi_volume_A3": 11.8}, "nearest_atom_to_that_site_now_A": 1.89, "P_to_that_A": 1.89, "over_the_lowest_form_eV": {"r²SCAN": 0.04}}, {"form": "C", "P": {"height_A": -0.96, "neighbours_A": {"Cu": [2.27, 2.3, 2.47, 2.57, 2.57], "Ta": [2.6, 2.64, 2.71]}, "next_atom_beyond_those_A": 3.15, "Voronoi_volume_A3": 13.7, "from_the_nearest_Cu_site_A": 0.69, "Bader_charge_e": -0.91}, "emptiest_Cu_site_before_it_was_emptied": {"height_A": -1.41, "neighbours_A": {"Cu": [2.42, 2.44, 2.44, 2.45, 2.47, 2.48, 2.49, 2.5, 2.63], "Ta": [2.54]}, "next_atom_beyond_those_A": 3.35, "Voronoi_volume_A3": 11.9}, "nearest_atom_to_that_site_now_A": 1.83, "P_to_that_A": 1.83, "over_the_lowest_form_eV": {"r²SCAN": 0.05}}, {"form": "D", "P": {"height_A": -0.64, "neighbours_A": {"Cu": [2.33, 2.42, 2.43, 2.77, 2.83], "Ta": [2.5, 2.56, 2.8, 2.8]}, "next_atom_beyond_those_A": 3.37, "Voronoi_volume_A3": 14.2, "from_the_nearest_Cu_site_A": 1.09, "Bader_charge_e": -1.01}, "emptiest_Cu_site_before_it_was_emptied": {"height_A": -1.41, "neighbours_A": {"Cu": [2.41, 2.42, 2.43, 2.45, 2.46, 2.49, 2.5, 2.53, 2.62], "Ta": [2.53]}, "next_atom_beyond_those_A": 3.44, "Voronoi_volume_A3": 11.8}, "nearest_atom_to_that_site_now_A": 1.28, "P_to_that_A": 3.89, "host_atoms_well_off_their_sites": 2, "over_the_lowest_form_eV": {"r²SCAN": 0.61}}, {"form": "E", "P": {"height_A": -0.99, "neighbours_A": {"Cu": [2.31, 2.35, 2.4, 2.46, 2.58, 2.62, 2.81, 2.87], "Ta": [2.56, 2.71]}, "next_atom_beyond_those_A": 3.03, "Voronoi_volume_A3": 12.7, "from_the_nearest_Cu_site_A": 0.13, "Bader_charge_e": -0.84}, "emptiest_Cu_site_before_it_was_emptied": {"height_A": -3.29, "neighbours_A": {"Cu": [2.49, 2.5, 2.5, 2.51, 2.51, 2.51, 2.53, 2.53, 2.53, 2.55, 2.56, 2.56]}, "next_atom_beyond_those_A": 3.51, "Voronoi_volume_A3": 11.3}, "nearest_atom_to_that_site_now_A": 2.29, "P_to_that_A": 2.65, "over_the_lowest_form_eV": {"r²SCAN": 0.68}}, {"form": "F", "P": {"height_A": -1.08, "neighbours_A": {"Cu": [2.3, 2.33, 2.36, 2.49, 2.51, 2.56, 2.61, 2.93], "Ta": [2.59, 2.64]}, "next_atom_beyond_those_A": 3.38, "Voronoi_volume_A3": 12.4, "from_the_nearest_Cu_site_A": 0.37, "Bader_charge_e": -0.82}, "emptiest_Cu_site_before_it_was_emptied": {"height_A": -3.29, "neighbours_A": {"Cu": [2.49, 2.5, 2.5, 2.51, 2.51, 2.51, 2.53, 2.53, 2.53, 2.55, 2.56, 2.56]}, "next_atom_beyond_those_A": 3.51, "Voronoi_volume_A3": 11.3}, "nearest_atom_to_that_site_now_A": 2.14, "P_to_that_A": 2.49, "over_the_lowest_form_eV": {"r²SCAN": 0.77}}, {"form": "G", "P": {"height_A": -0.94, "neighbours_A": {"Cu": [2.31, 2.37, 2.45, 2.48, 2.62, 2.66, 2.81, 2.88], "Ta": [2.59, 2.65, 2.99]}, "next_atom_beyond_those_A": 3.67, "Voronoi_volume_A3": 13.0, "from_the_nearest_Cu_site_A": 0.21, "Bader_charge_e": -0.86}, "emptiest_Cu_site_before_it_was_emptied": {"height_A": -3.17, "neighbours_A": {"Cu": [2.51, 2.52, 2.52, 2.53, 2.53, 2.53, 2.53, 2.55, 2.56, 2.57, 2.58, 2.59]}, "next_atom_beyond_those_A": 3.51, "Voronoi_volume_A3": 11.6}, "nearest_atom_to_that_site_now_A": 2.4, "P_to_that_A": 2.75, "over_the_lowest_form_eV": {"r²SCAN": 0.84}}], "main_hops": [{"hop": 1, "between_forms": ["E", "G"], "atoms_that_move_A": [["Cu", 2.51]], "Cu_at_the_top": {"height_A": -3.1, "neighbours_A": {"Cu": [2.31, 2.37, 2.4, 2.58, 2.71, 2.76, 2.77], "P": [2.32]}, "next_atom_beyond_those_A": 3.07, "Voronoi_volume_A3": 14.4, "Bader_charge_e": 0.15}, "top_over_its_two_ends_eV": {"r²SCAN": [0.64, 0.48]}, "top_over_the_lowest_form_eV": {"r²SCAN": 1.31}}, {"hop": 2, "between_forms": ["D", "F"], "atoms_that_move_A": [["Cu", 2.34], ["P", 1.39], ["Cu", 1.09], ["Cu", 0.93], ["Cu", 0.82]], "P_at_the_top": {"height_A": -0.79, "neighbours_A": {"Cu": [2.23, 2.33, 2.4, 2.43, 2.58], "Ta": [2.53, 2.58, 2.8]}, "next_atom_beyond_those_A": 2.91, "Voronoi_volume_A3": 12.7, "Bader_charge_e": -0.93}, "top_over_its_two_ends_eV": {"r²SCAN": [0.71, 0.54]}, "top_over_the_lowest_form_eV": {"r²SCAN": 1.32}}], "lowest_route_along_[-101]": {"hops_in_a_repeat": 32, "repeat_A": {"[-101]": 2.53, "[1-21]": 8.76}, "highest_hop": 2, "migration_barrier_eV": {"r²SCAN": 1.32, "PBEsol": 1.32, "RPBE": 1.07}}, "lowest_route_along_[1-21]": {"hops_in_a_repeat": 32, "repeat_A": {"[-101]": 2.53, "[1-21]": 8.76}, "highest_hop": 2, "migration_barrier_eV": {"r²SCAN": 1.32, "PBEsol": 1.32, "RPBE": 1.07}}}, {"defect": "P as an interstitial, or on a site beside an interstitial Cu atom", "searched": {"PET-MAD": {"starts": 303, "forms": 68, "paths": 192}, "r²SCAN": {"forms": 9, "paths": 8, "further_tops_looked_at": 17}}, "forms": [{"form": "A", "P": {"height_A": 0.49, "neighbours_A": {"Cu": [2.29, 2.35, 2.45], "Ta": [2.33, 2.34, 2.44, 2.47, 2.83]}, "next_atom_beyond_those_A": 3.29, "Voronoi_volume_A3": 12.2, "from_the_nearest_Cu_site_A": 2.12, "Bader_charge_e": -1.38}, "over_the_lowest_form_eV": {"r²SCAN": 0.0}}, {"form": "B", "P": {"height_A": 0.48, "neighbours_A": {"Cu": [2.29, 2.33, 2.45], "Ta": [2.33, 2.34, 2.44, 2.48, 2.83]}, "next_atom_beyond_those_A": 3.31, "Voronoi_volume_A3": 12.2, "from_the_nearest_Cu_site_A": 2.08, "Bader_charge_e": -1.38}, "over_the_lowest_form_eV": {"r²SCAN": 0.02}}, {"form": "C", "P": {"height_A": 0.52, "neighbours_A": {"Cu": [2.26, 2.37, 2.63], "Ta": [2.32, 2.34, 2.44, 2.47, 2.81]}, "next_atom_beyond_those_A": 3.12, "Voronoi_volume_A3": 12.4, "from_the_nearest_Cu_site_A": 1.83, "Bader_charge_e": -1.38}, "over_the_lowest_form_eV": {"r²SCAN": 0.05}}, {"form": "D", "P": {"height_A": 0.48, "neighbours_A": {"Cu": [2.33, 2.33, 2.35], "Ta": [2.33, 2.34, 2.44, 2.46]}, "next_atom_beyond_those_A": 2.85, "Voronoi_volume_A3": 12.0, "from_the_nearest_Cu_site_A": 1.94, "Bader_charge_e": -1.38}, "over_the_lowest_form_eV": {"r²SCAN": 0.16}}, {"form": "E", "P": {"height_A": -0.13, "neighbours_A": {"Cu": [2.09, 2.13, 2.34, 2.4], "Ta": [2.36, 2.4, 2.58, 2.62]}, "next_atom_beyond_those_A": 3.18, "Voronoi_volume_A3": 10.9, "from_the_nearest_Cu_site_A": 1.19, "Bader_charge_e": -1.14}, "host_atoms_well_off_their_sites": 1, "over_the_lowest_form_eV": {"r²SCAN": 0.43}}], "lowest_form_over_the_lowest_state_of_P_here_eV": {"RPBE": 0.0}, "main_hops": [{"hop": 1, "between_forms": ["E", "C"], "atoms_that_move_A": [["P", 3.08], ["Cu", 0.97]], "P_at_the_top": {"height_A": -0.62, "neighbours_A": {"Cu": [2.09, 2.14, 2.18, 2.48, 2.53], "Ta": [2.43, 2.45]}, "next_atom_beyond_those_A": 2.92, "Voronoi_volume_A3": 11.4, "Bader_charge_e": -0.79}, "top_over_its_two_ends_eV": {"r²SCAN": [1.22, 1.59]}, "top_over_the_lowest_form_eV": {"r²SCAN": 1.65}}, {"hop": 2, "between_forms": ["E", "D"], "atoms_that_move_A": [["P", 3.0], ["Cu", 1.16], ["Cu", 0.88]], "P_at_the_top": {"height_A": -0.41, "neighbours_A": {"Cu": [2.09, 2.09, 2.16], "Ta": [2.35, 2.4]}, "next_atom_beyond_those_A": 2.79, "Voronoi_volume_A3": 11.9, "Bader_charge_e": -0.81}, "top_over_its_two_ends_eV": {"r²SCAN": [1.28, 1.55]}, "top_over_the_lowest_form_eV": {"r²SCAN": 1.71}}], "lowest_route_along_[-101]": {"hops_in_a_repeat": 4, "repeat_A": {"[-101]": 2.53, "[1-21]": 8.76}, "highest_hop": 2, "migration_barrier_eV": {"r²SCAN": 1.71, "PBEsol": 1.77, "RPBE": 1.72}}, "lowest_route_along_[1-21]": {"hops_in_a_repeat": 4, "repeat_A": {"[-101]": 2.53, "[1-21]": 8.76}, "highest_hop": 2, "migration_barrier_eV": {"r²SCAN": 1.71, "PBEsol": 1.77, "RPBE": 1.72}}}], "result": {"in the perfect crystal": {"carried_in_r²SCAN_by": "P in place of Cu, with one Cu vacancy", "activation_energy_eV": {"r²SCAN": 1.5, "PBEsol": 1.64, "RPBE": 1.29}}, "along [-101]": {"carried_in_r²SCAN_by": "P in place of Cu, with one Cu vacancy", "activation_energy_eV": {"r²SCAN": 1.49, "PBEsol": 1.57, "RPBE": 1.72}}, "along [1-21]": {"carried_in_r²SCAN_by": "P in place of Cu, with one Cu vacancy", "activation_energy_eV": {"r²SCAN": 1.49, "PBEsol": 1.57, "RPBE": 1.72}}, "segregation_energy_eV_negative_if_bound": {"r²SCAN": -0.8, "PBEsol": -0.65, "RPBE": -1.26}, "easiest_top_over_the_lowest_state_in_the_perfect_crystal_eV": {"r²SCAN": 0.69, "PBEsol": 0.92, "RPBE": 0.46}, "easiest_direction_less_the_perfect_crystal_eV": {"r²SCAN": -0.02, "PBEsol": -0.07, "RPBE": 0.43}, "agreement": "The methods disagree on the sign. In PBEsol the activation energy is lower along the interface. In RPBE the activation energy is higher along the interface. In r²SCAN the difference is within 0.05 eV of zero. They span 0.50 eV, or 116% of the largest.", "with_the_segregation_energy_counted": {"about": "That difference plus the segregation energy is the change in the activation energy of the flux of P, while it's dilute and in equilibrium with the perfect crystal. A strongly bound one soon fills its sites, and then gains less.", "easiest_direction_less_the_perfect_crystal_eV": {"r²SCAN": -0.82, "PBEsol": -0.72, "RPBE": -0.83}, "agreement": "The methods agree on the sign. In r²SCAN, PBEsol and RPBE that flux has a lower activation energy along the interface. They span 0.11 eV, or 13% of the largest."}, "log10_rates": {"about": "The common logarithm of (kT/h) exp(−E/kT), per second, with that activation energy as E. The prefactor is assumed, and entropies and correlation are left out, so it may be off by a few powers of ten.", "at_100_C": {"easiest direction": {"r²SCAN": -7.2, "PBEsol": -8.3, "RPBE": -10.3, "spread": 3.1}, "perfect crystal": {"r²SCAN": -7.4, "PBEsol": -9.3, "RPBE": -4.5, "spread": 4.8}}, "at_400_C": {"easiest direction": {"r²SCAN": 2.0, "PBEsol": 1.4, "RPBE": 0.3, "spread": 1.7}, "perfect crystal": {"r²SCAN": 1.9, "PBEsol": 0.9, "RPBE": 3.5, "spread": 2.6}}}}, "structures": {"of": "P in place of Cu, with one Cu vacancy, at the interface, relaxed in r²SCAN", "cell_A": [[7.5846, 4.379, 0.0], [-2.5282, 8.7579, 0.0], [0.9129, 1.7468, 23.9855]], "interface_at_z_A": 11.99, "symbols": "Ta Ta Ta Ta Ta Ta Ta Ta Ta Ta Cu Cu Cu Cu Cu Cu Cu Cu Cu Cu Cu Cu Cu Cu Ta Ta Ta Ta Ta Ta Ta Ta Ta Ta Ta Ta Ta Ta Ta Ta Ta Ta Ta Ta Ta Ta Ta Ta Ta Ta Ta Ta Ta Ta Cu Cu Cu Cu Cu Cu Cu Cu Cu Cu Cu Cu Cu Cu Cu Cu Cu Cu Cu Cu Cu Cu Cu Cu Cu Cu Cu Cu Cu Cu Cu Cu Cu Cu Cu Cu Cu Cu Cu Cu Cu Cu Cu Cu Cu Cu Cu Cu Cu Cu Cu Cu Cu Cu Cu Cu Cu Cu Cu Cu Cu Cu Cu Cu Cu Cu Cu Cu Cu Cu Cu Cu Cu Cu Cu Cu Cu Cu Cu Cu Cu Cu P", "lowest_form_A": [[3.62, 4.77, 20.0], [0.04, 10.9, 20.0], [2.33, 9.19, 20.1], [1.36, 6.51, 20.11], [0.34, 3.87, 20.05], [6.9, 5.65, 20.02], [3.34, 11.82, 20.03], [-0.98, 8.27, 20.04], [5.62, 10.02, 20.08], [4.63, 7.39, 20.05], [4.9, 8.84, 22.41], [6.29, 11.15, 22.4], [5.03, 13.2, 22.3], [6.22, 6.82, 22.32], [1.11, 6.77, 22.62], [0.08, 9.01, 22.3], [1.11, 2.26, 22.24], [7.39, 9.02, 22.46], [2.48, 8.84, 22.6], [1.38, 11.19, 22.22], [2.27, 4.45, 22.22], [3.82, 10.99, 22.42], [5.09, 4.63, 22.24], [3.55, 6.62, 22.31], [6.22, 7.88, 13.16], [5.18, 5.27, 13.09], [4.93, 12.24, 13.04], [3.98, 9.6, 13.16], [2.93, 6.97, 13.19], [1.89, 4.36, 13.15], [0.91, 1.73, 13.08], [1.63, 11.37, 12.87], [0.64, 8.68, 13.16], [-0.37, 6.09, 13.16], [0.29, 3.91, 15.44], [6.87, 5.66, 15.38], [-1.0, 8.28, 15.41], [5.58, 10.04, 15.46], [4.58, 7.4, 15.46], [3.58, 4.77, 15.39], [0.06, 10.91, 15.35], [3.3, 11.8, 15.35], [2.31, 9.17, 15.45], [1.3, 6.54, 15.47], [1.95, 4.34, 17.73], [0.94, 1.71, 17.7], [0.68, 8.72, 17.76], [-0.33, 6.09, 17.79], [6.24, 7.84, 17.76], [5.23, 5.21, 17.71], [1.69, 11.34, 17.7], [4.98, 12.22, 17.73], [3.96, 9.61, 17.77], [2.95, 6.98, 17.79], [5.35, 6.41, 0.52], [-0.98, 4.23, 0.61], [5.4, 10.84, 0.46], [6.63, 4.23, 0.4], [1.56, 4.21, 0.51], [0.29, 6.46, 0.62], [-0.93, 8.67, 0.38], [0.29, 2.04, 0.42], [2.84, 6.38, 0.56], [1.58, 8.65, 0.52], [2.85, 2.09, 0.35], [4.12, 8.6, 0.52], [2.85, 10.81, 0.43], [4.1, 4.24, 0.42], [6.68, 5.69, 2.52], [0.35, 3.49, 2.58], [-0.94, 5.69, 2.62], [5.42, 12.28, 2.5], [2.89, 3.52, 2.53], [1.6, 5.69, 2.61], [0.34, 7.92, 2.59], [1.64, 1.34, 2.48], [4.14, 5.68, 2.58], [2.86, 7.88, 2.59], [1.61, 10.1, 2.53], [5.37, 7.86, 2.61], [4.14, 10.08, 2.53], [5.42, 3.51, 2.5], [1.62, 7.16, 4.67], [2.9, 9.34, 4.63], [4.18, 2.79, 4.61], [2.9, 4.97, 4.65], [5.41, 9.32, 4.66], [4.18, 11.53, 4.58], [5.44, 4.96, 4.59], [4.14, 7.14, 4.66], [-0.89, 7.15, 4.63], [0.4, 0.59, 4.56], [6.69, 7.15, 4.62], [0.39, 9.36, 4.63], [1.66, 2.78, 4.61], [0.36, 4.95, 4.67], [2.91, 6.43, 6.78], [4.17, 8.57, 6.76], [2.94, 10.78, 6.66], [4.2, 4.26, 6.68], [6.72, 8.6, 6.72], [5.47, 10.78, 6.68], [6.74, 4.23, 6.61], [5.45, 6.42, 6.68], [0.4, 6.4, 6.74], [-0.86, 8.6, 6.68], [0.41, 2.05, 6.64], [1.66, 8.61, 6.75], [2.96, 2.05, 6.7], [1.68, 4.23, 6.72], [4.24, 5.73, 8.8], [5.51, 7.88, 8.81], [4.25, 10.03, 8.74], [2.96, 12.23, 8.64], [0.46, 3.47, 8.75], [-0.82, 5.68, 8.82], [5.42, 12.22, 8.73], [6.76, 5.67, 8.65], [1.7, 5.66, 8.85], [0.38, 7.86, 8.77], [1.68, 1.32, 8.69], [2.93, 7.89, 8.97], [3.01, 3.52, 8.8], [5.59, 4.73, 10.66], [6.81, 6.99, 10.78], [5.56, 9.4, 10.93], [3.72, 11.17, 10.85], [1.84, 2.84, 10.84], [0.42, 4.8, 10.9], [-0.98, 7.22, 10.85], [5.47, 13.68, 10.74], [3.16, 4.99, 10.96], [1.47, 6.96, 10.98], [0.32, 9.46, 10.72], [4.37, 7.21, 11.0], [1.73, 10.1, 8.81], [2.49, 9.05, 11.26]], "top_of_the_easiest_route_A": [[3.62, 4.77, 20.0], [0.04, 10.9, 20.0], [2.33, 9.19, 20.1], [1.36, 6.51, 20.11], [0.34, 3.87, 20.05], [6.9, 5.65, 20.02], [3.34, 11.82, 20.03], [-0.98, 8.27, 20.04], [5.62, 10.02, 20.08], [4.63, 7.39, 20.05], [4.9, 8.84, 22.41], [6.29, 11.15, 22.4], [5.03, 13.2, 22.3], [6.22, 6.82, 22.32], [1.11, 6.77, 22.62], [0.08, 9.01, 22.3], [1.11, 2.26, 22.24], [7.39, 9.02, 22.46], [2.48, 8.84, 22.6], [1.38, 11.19, 22.22], [2.27, 4.45, 22.22], [3.82, 10.99, 22.42], [5.09, 4.63, 22.24], [3.55, 6.62, 22.31], [6.36, 7.64, 13.08], [5.4, 4.96, 13.14], [5.12, 11.94, 13.2], [4.07, 9.38, 13.11], [3.07, 6.75, 13.08], [2.12, 4.1, 13.11], [1.06, 1.43, 13.24], [1.84, 11.11, 13.18], [0.82, 8.5, 13.13], [-0.14, 5.9, 12.93], [0.39, 3.76, 15.4], [6.96, 5.5, 15.45], [-0.85, 8.1, 15.45], [5.73, 9.86, 15.4], [4.7, 7.25, 15.4], [3.68, 4.62, 15.41], [0.15, 10.74, 15.46], [3.44, 11.62, 15.46], [2.43, 8.99, 15.45], [1.41, 6.37, 15.39], [1.99, 4.28, 17.72], [0.98, 1.64, 17.74], [0.74, 8.64, 17.77], [-0.27, 6.01, 17.76], [6.29, 7.78, 17.73], [5.27, 5.15, 17.73], [1.74, 11.27, 17.74], [5.04, 12.14, 17.76], [4.02, 9.53, 17.78], [3.0, 6.91, 17.74], [5.27, 6.54, 0.52], [-1.07, 4.36, 0.6], [5.31, 10.96, 0.46], [6.54, 4.36, 0.41], [1.49, 4.33, 0.54], [0.2, 6.57, 0.59], [-1.02, 8.79, 0.37], [0.21, 2.16, 0.44], [2.77, 6.51, 0.58], [1.49, 8.76, 0.48], [2.76, 2.2, 0.34], [4.04, 8.73, 0.53], [2.76, 10.93, 0.42], [4.02, 4.36, 0.42], [6.52, 5.92, 2.55], [0.19, 3.72, 2.6], [-1.1, 5.92, 2.6], [5.25, 12.51, 2.5], [2.74, 3.72, 2.55], [1.44, 5.9, 2.6], [0.16, 8.13, 2.54], [1.46, 1.56, 2.5], [3.99, 5.9, 2.58], [2.7, 8.11, 2.55], [1.44, 10.31, 2.51], [5.24, 8.1, 2.6], [3.98, 10.3, 2.54], [5.25, 3.73, 2.51], [1.39, 7.48, 4.59], [2.66, 9.66, 4.61], [3.94, 3.07, 4.63], [2.68, 5.26, 4.63], [5.2, 9.65, 4.65], [3.93, 11.84, 4.61], [5.21, 5.26, 4.62], [3.93, 7.47, 4.6], [-1.15, 7.49, 4.62], [0.15, 0.9, 4.61], [6.48, 7.47, 4.65], [0.13, 9.66, 4.62], [1.42, 3.08, 4.65], [0.14, 5.28, 4.65], [2.63, 6.84, 6.6], [3.89, 9.01, 6.67], [2.63, 11.17, 6.72], [3.9, 4.61, 6.69], [6.46, 9.03, 6.73], [5.14, 11.2, 6.72], [6.42, 4.59, 6.67], [5.16, 6.83, 6.65], [0.08, 6.87, 6.65], [-1.2, 9.03, 6.75], [0.1, 2.45, 6.73], [1.35, 9.02, 6.68], [2.6, 2.43, 6.75], [1.35, 4.63, 6.71], [3.81, 6.21, 8.67], [5.17, 8.41, 8.68], [3.88, 10.51, 8.86], [2.58, 12.67, 8.78], [0.19, 4.63, 9.83], [-1.16, 6.27, 8.75], [5.09, 12.72, 8.86], [6.31, 6.06, 8.65], [1.35, 6.28, 8.61], [0.04, 8.45, 8.8], [1.21, 1.88, 8.91], [2.59, 8.4, 8.72], [1.3, 10.56, 8.81], [2.55, 4.01, 8.73], [4.82, 5.48, 10.72], [6.18, 7.44, 10.58], [5.46, 9.85, 10.92], [3.68, 11.82, 11.0], [-1.13, 7.76, 10.95], [4.78, 14.03, 11.0], [2.39, 5.42, 10.77], [1.28, 7.49, 10.77], [-0.04, 9.98, 10.95], [3.85, 7.78, 10.77], [2.4, 9.72, 10.91], [1.2, 12.1, 10.83], [0.85, 3.0, 11.21]]}, "notes_on_the_results": {"doubts": ["For P in place of Cu, with one Cu vacancy, at the interface: in this narrow cell it can travel through its periodic image, by a closed row of displaced atoms or by leaving a part of itself behind, which is no lone defect's route. Such forms, and the hops whose proposed paths do so, were set aside. ", "For P in place of Cu, with one Cu vacancy, at the interface: at its highest point in either direction the two sides have sheared by 0.7 Å, which one defect couldn't do to a wide interface, so that barrier may depend on the cell's width."]}, "run_times": ["search for forms and paths on the learned potential PET-MAD, 44 runs (107 to 139 atoms): 2 to 2,527 s each on 8 vCPUs (AMD EPYC, Intel Xeon).", "search for forms and paths on the learned potential PET-MAD, 3 runs (137 to 139 atoms): 2,620 to 3,710 s each on 16 vCPUs (AMD EPYC).", "force constants on the learned potential PET-MAD, from which DFT's optimiser starts, 32 runs (137 to 139 atoms): 39 to 491 s each on 8 vCPUs (AMD EPYC, Intel Xeon).", "r²SCAN relaxations of forms, paths and saddles in the DFT code, 43 runs (137 to 139 atoms): 12 to 373 s each on one H100.", "r²SCAN single point, with a search for lower electronic states, in the DFT code, 19 runs (137 to 139 atoms): 59 to 73 s each on one H100.", "PBEsol stresses of the perfect crystal, for its lattice, in the DFT code (1 atoms): 4 s on 16 vCPUs (AMD EPYC).", "PBEsol single point, with a search for lower electronic states, in the DFT code, 9 runs (137 to 139 atoms): 27 to 33 s each on one H100.", "RPBE stresses of the perfect crystal, for its lattice, in the DFT code (1 atoms): 5 s on 16 vCPUs (AMD EPYC).", "RPBE single point, with a search for lower electronic states, in the DFT code, 9 runs (137 to 139 atoms): 28 to 35 s each on one H100.", "r²SCAN single point, with a search for lower electronic states, in the DFT code, 4 runs (107 to 138 atoms): 30 to 64 s each on one H200.", "PBEsol single point, with a search for lower electronic states, in the DFT code (138 atoms): 25 s on one H200.", "RPBE single point, with a search for lower electronic states, in the DFT code (138 atoms): 27 s on one H200.", "r²SCAN relaxations of forms, paths and saddles in the DFT code, 8 runs (107 to 109 atoms): 58 to 1,344 s each on 8 vCPUs (AMD EPYC).", "r²SCAN single point, with a search for lower electronic states, in the DFT code, 4 runs (108 to 109 atoms): 359 to 371 s each on 16 vCPUs (AMD EPYC).", "PBEsol single point, with a search for lower electronic states, in the DFT code, 7 runs (107 to 109 atoms): 307 to 333 s each on 8 vCPUs (AMD EPYC).", "RPBE single point, with a search for lower electronic states, in the DFT code, 7 runs (107 to 109 atoms): 325 to 412 s each on 8 vCPUs (AMD EPYC)."]}